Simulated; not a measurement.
{"formula": "Y3Rh9Si2Sb3", "space_group": "P-62m", "property": "Mössbauer parameters", "of": {"nucleus": "121Sb"}, "method": {"name": "r²SCAN", "program": "dft", "known_error": "In our tests its isomer shifts missed 16 measured ones by 0.5 mm/s on average, and its quadrupole couplings missed 83 measured ones of various elements, three of them Sb's, by 10% in the median."}, "notes": ["The parameters are for atoms at rest. Velocities are for the γ ray of 37.13 keV. The coupling is eQVzz, for the ground level's tabulated quadrupole moment Q of −543 mb (Stone, IAEA, INDC(NDS)-0833, 2021).", "The isomer shift is against InSb, from the density at the nucleus by a straight line that is fitted to the measured shifts of 16 sites. In our tests that line put InSb itself at +0.47 mm/s, and not at zero. How well it ranks similar crystals hasn't been tested.", "Spin–orbit coupling is left out, which can move the gradients at and beside Sb. In our tests it moved some heavy elements' by next to nothing, and Bi's in Bi₂Se₃ by over half."], "caution": "Some of these results are doubtful; see the notes after them.", "structure": {"cell": {"a": 9.663, "c": 3.572}, "sites": [["Y", "3f", 0.4002, 0, 0], ["Rh", "3g", 0.165, 0, 0.5], ["Rh", "6k", 0.1856, 0.7027, 0.5], ["Si", "2c", "1/3", "2/3", 0], ["Sb", "3f", 0.7607, 0, 0]], "relaxed_in": "r²SCAN", "starting_structure": "a guess, made by putting other elements into another crystal's structure, and relaxing or resizing it with learned potentials"}, "values": {"sites": {"Sb": {"isomer_shift_mm_per_s": 1.87, "quadrupole_coupling_mm_per_s": 1.06, "Vzz_1e21_V_per_m2": -2.42, "asymmetry": 0.29, "Vzz_axis": "at right angles to c"}}}, "ground_state": {"method": "r²SCAN", "program": "dft", "energy_above_hull_meV_per_atom": 8, "magnetic_order": "none"}, "notes_on_the_results": {"notes": ["At Sb, a coarser mesh of k-points changes the quadrupole coupling by 0.14 mm/s.", "By Löwdin's projections, Sb's valence shell holds 1.52 s and 3.33 p electrons, of which the p orbital along the axis of Vzz holds 1.14 electrons, and the two across it 1.09 each on average. These counts move charge from anions to cations, so they compare only between sites with like neighbours, and to about 0.03 electron. In our tests an imbalance of under 0.2 electron followed the gradient poorly. In a few test crystals an s electron was worth about −19 mm/s of shift, and a p electron +1."]}, "run_times": {"this_property": ["r²SCAN single point with electric field gradients (17 atoms, 882 k-points): 25 s on 16 vCPUs (AMD EPYC).", "r²SCAN single point with electric field gradients (17 atoms, 350 k-points): 41 s on 4 vCPUs (AMD EPYC).", "r²SCAN single point (17 atoms, 350 k-points): 80 s on 4 vCPUs (AMD EPYC).", "Together these used 15 vCPU-minutes."]}}